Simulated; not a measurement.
{"formula": "SnF4", "space_group": "I4_1/a", "property": "relaxed structure and formation energy", "method": {"name": "r²SCAN", "program": "dft", "known_error": "On oxides and halides in our tests, it missed measured formation enthalpies by 0.07 eV per atom and volumes by 1% on average. Its competing phases and elements may have used any of our builds. Put on one zero, their energies agreed within 0.13 meV per atom in nine of ten, but about one magnetic run in fifty ended in another state."}, "notes": ["The values with spin–orbit coupling rest on a further run, with no atom moved. All the others leave it out.", "The hull is built from a list of measured and predicted phases of these elements, in the same method. Most of those were relaxed by a learned potential and then loosely by DFT, which in a few left the potential's cell as it was.", "The formation energy is relative to grey Sn and F₂ molecules.", "The gap of a halide in r²SCAN is typically 25 to 35% too narrow, by our tests."], "structure": {"origin_choice": 2, "cell": {"a": 4.906, "c": 9.774}, "sites": [["Sn", "4a", 0, 0.25, 0.125], ["F", "16f", 0.1718, 0.0465, 0.3019]], "relaxed_in": "r²SCAN", "before_relaxation": {"source": "a calculated one from the Alexandria database", "space_group": "C2/c", "cell": {"a": 6.927, "b": 9.944, "c": 4.998, "beta": 133.53}, "sites": [["Sn", "4e", 0, 0.1251, 0.25], ["F", "8f", 0.1672, 0.303, 0.6215], ["F", "8f", 0.2013, 0.0527, 0.7697]]}}, "values": {"formation_energy_eV_per_atom": -2.602, "energy_above_hull_meV_per_atom": 21, "cohesive_energy_eV_per_atom": 3.96, "band_gap_eV": 4.37, "gap_is_direct": false, "least_direct_gap_eV": 4.39, "density_g_per_cm3": 5.5, "volume_Å3_per_atom": 11.76, "magnetic_order": "none", "formation_energy_with_spin_orbit_eV_per_atom": -2.596, "band_gap_with_spin_orbit_eV": 4.38, "least_direct_gap_with_spin_orbit_eV": 4.39, "dimensions_of_bonding": 3, "is_polar": false, "nearest_neighbours_Å": {"Sn–F": 2.02}, "neighbours": {"Sn": "8 F (4 at 2.02 and 4 at 2.17 Å) [SnF₈ triangular dodecahedron]", "F": "2 Sn at 2.02 and 2.17 Å (111° apart)"}, "shortest_distances_of_other_pairs_Å": {"Sn–Sn": 3.46}, "lowest_mixture_of_other_formulas": [{"formula": "SnF3", "space_group": "C2/c", "share_of_atoms": 0.8, "formation_energy_eV_per_atom": -2.605, "structure_is_by_analogy": true}, {"formula": "F2", "space_group": "C2/c", "share_of_atoms": 0.2, "formation_energy_eV_per_atom": -0.048, "structure_is_from": "the Materials Project"}], "energy_above_that_mixture_meV_per_atom": -508}, "measured": ["Measured on SnF4 (I4/mmm): cohesive energy 3.69 eV per atom (heats of formation).", "Measured on SnF4 (tetragonal, I4/mmm): density 4.78 g/cm³ (298 K).", "Measured on SnF4 (tetragonal, I4/mmm): density 4.78 g/cm³.", "Measured on SnF4 (I4/mmm): formation enthalpy -1188 kJ/mol, or -2.463 eV/atom (298.15 K).", "Measured on SnF4 (I4/mmm): formation enthalpy -1188 kJ/mol (298.15 K).", "Measured on SnF4 (I4/mmm): volume 13.01 Å³/atom (diffraction)."], "notes_on_the_results": {"notes": ["DFT reaches this structure both by itself and after a learned potential has taken the relaxation's first steps. No distortion of lower symmetry was looked for, except any that an order of spins or orbitals brings, so the crystal may be unstable against one.", "The crystal's relaxation began in space group C2/c with 10 atoms in the primitive cell, and ended within 0.03 Å of the higher symmetry of space group I4_1/a.", "Through its 8 F, Sn shares edges with 4 Sn.", "The crystal lies 21 meV per atom above another structure of this formula, a measured one (COD 1528582) in space group I4/mmm. That structure has a formation energy of −2.623 eV per atom and 13.1 Å³ per atom, and is listed with 5 atoms in its primitive cell. On its own mesh of k-points, that structure's gap is 4.2 eV in r²SCAN.", "No moments survive from a start with parallel spins.", "The band gap is indirect, from the zone-boundary point k = (0, 0, 1) to Γ. The least direct gap lies at Γ. Here k is in the reciprocal axes of the conventional cell."]}, "run_times": {"relaxation_and_ground_state": ["The learned potential PET-MAD, first guess at the structure, which DFT may not use (10 atoms): 11 s on 4 vCPUs (AMD EPYC).", "r²SCAN single point, 3 runs (10 atoms): from 7 s (75 k-points, spin-polarised) to 7 s (48 k-points) on 4 vCPUs, summing to 21 s.", "r²SCAN relaxation, 3 runs (10 atoms, 6 steps): from 7 s to 10 s (both of those: 75 k-points) on 4 vCPUs (AMD EPYC), summing to 24 s.", "r²SCAN relaxation (10 atoms, 320 k-points, 2 steps): 10 s on 16 vCPUs (Intel Xeon).", "r²SCAN single point with band energies, 2 runs (10 atoms, 75 k-points): 4 s (bands at 10 k-points) and 10 s (bands at 146 k-points) on 4 vCPUs.", "r²SCAN+SOC single point with band energies (10 atoms, 48 k-points, bands at 11 k-points): 16 s on 4 vCPUs (Intel Xeon).", "Together these used 8.4 vCPU-minutes."]}}